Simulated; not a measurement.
{"formula": "Ti4NbAl", "space_group": "Cmcm", "property": "electric field gradients and quadrupole couplings", "method": {"name": "r²SCAN", "program": "dft", "known_error": "In our tests on 74 crystals, none a known magnet or with a U, 83 quadrupole couplings lay typically 10% from the measured ones, but small ones can be far off, and in four salts with nearly degenerate d orbitals Fe's Mössbauer splittings were mostly 1.6 to 3 times too large."}, "notes": ["The gradients are for atoms at rest. Vzz is the tensor's principal value of largest size. A coupling is the size of eQVzz/h, for the isotope's tabulated quadrupole moment Q (Stone, IAEA, INDC(NDS)-0833, 2021). A site's number counts its element's sites in the structure's order.", "The gradients are those of the magnetic state, whose order, uneven filling of the orbitals or slight distortion can give a site a gradient or an asymmetry that the structure's symmetry forbids. Where it makes a site's atoms differ, the largest is given. An NQR line leaves out the hyperfine field of that order, which would split it.", "The remaining notes are on the crystal's structure and ground state.", "r²SCAN can give a metal moments that are too large, or that the real one lacks, and can choose the wrong order."], "caution": "Some of these results are doubtful; see the notes after them.", "values": {"sites": {"Ti1": {"Vzz_1e21_V_per_m2": -0.23, "asymmetry": 0.74, "isotope": "49Ti", "quadrupole_coupling_size_MHz": 1.37, "highest_NQR_line_MHz": 0.276}, "Ti2": {"Vzz_1e21_V_per_m2": -1.76, "asymmetry": 0.9, "isotope": "49Ti", "quadrupole_coupling_size_MHz": 10.5, "highest_NQR_line_MHz": 2.05}, "Nb": {"Vzz_1e21_V_per_m2": 1.19, "asymmetry": 0.32, "isotope": "93Nb", "quadrupole_coupling_size_MHz": 9.18, "highest_NQR_line_MHz": 1.52}, "Al": {"Vzz_1e21_V_per_m2": -1.15, "asymmetry": 0.27, "Vzz_axis": "along a (towards a neighbouring Nb)", "isotope": "27Al", "quadrupole_coupling_size_MHz": 4.07, "highest_NQR_line_MHz": 1.2}}}, "structure": {"cell": {"a": 5.548, "b": 15.974, "c": 4.592}, "sites": [["Ti", "8g", 0.2502, 0.0418, 0.25], ["Ti", "8g", 0.2498, 0.2075, 0.25], ["Nb", "4c", 0, 0.8752, 0.25], ["Al", "4c", 0, 0.3767, 0.25]], "relaxed_in": "r²SCAN", "starting_structure": "a calculated one from the Alexandria database"}, "ground_state": {"method": "r²SCAN", "program": "dft", "energy_above_hull_meV_per_atom": 67, "magnetic_order": "antiferromagnetic"}, "notes_on_the_results": {"notes": ["By Löwdin's projections, Al's p orbital along the axis of Vzz holds 0.89 electrons, and the two across it 0.93 each on average. These counts move charge from anions to cations, so they compare only between sites with like neighbours, and to about 0.03 electron. In our tests an imbalance of under 0.2 electron followed the gradient poorly.", "At Ti1, Ti2 and Nb, a coarser mesh of k-points may change the gradient by up to a quarter, or by 0.04 × 10²¹ V/m² where it is small.", "Where the asymmetry is near 1, Vzz's sign and axis say little."]}, "run_times": {"this_property": ["r²SCAN single point with electric field gradients, 2 runs (12 atoms, spin-polarised): 79 s (972 k-points) and 99 s (448 k-points) on 16 vCPUs.", "r²SCAN single point (12 atoms, 448 k-points, spin-polarised): 2.3 min on 16 vCPUs (Intel Xeon).", "Together these used 84 vCPU-minutes."]}}